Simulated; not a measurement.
{"formula": "CsLa2CuSe4", "space_group": "Cmcm", "property": "surface energy and band edges", "of": {"face": "(0 0 1)", "terminations": ["Se, with La at 0.78 Å beneath it as cut", "CsCuSe, with Se at 2.02 Å beneath it as cut"]}, "method": {"name": "r²SCAN+rVV10 on a slab, with HSE06 for the band edges that are marked so", "program": "dft", "known_error": "In our tests on ten faces, ionisation energies were on average 0.4 eV off in HSE06 and 0.8 in r²SCAN, and up to 1.1 and 1.7 too low (MgO), and seven faces' affinities 0.3 and 0.4 eV off on average, and up to 0.9 and 1.2; the surface energy is untested."}, "notes": ["The cut breaks 9.2 Cs–Se (3.59 to 4.01 Å), 3.1 Cu–Se (2.46 Å) and 3.1 La–Se (2.92 Å) bonds per nm², for the two new faces together.", "The slab's two sides differ, so its energy and stress are their means, and any pair of numbers is in the order of the terminations.", "The slab is bare and stoichiometric. A learned potential (PET-OMat) chose its cut and starting positions, from which r²SCAN+rVV10 relaxed it, with its middle held. A reconstruction may have been missed.", "The remaining notes are on the crystal's structure and ground state.", "r²SCAN+rVV10 puts Cu's and Ag's filled d levels too high, so such a compound's gap is typically 0.6 to 1.1 eV too narrow, and can close."], "values": {"mean_surface_energy_J_per_m2": 0.52, "ionisation_energy_eV": [5.04, 4.13], "electron_affinity_eV": [3.86, 2.96], "ionisation_energy_hse06_eV": [5.5, 4.65], "electron_affinity_hse06_eV": [3.71, 2.86], "mean_tensile_surface_stress_averaged_over_directions_N_per_m": 0.2, "outer_atoms_move_out_from_slab_middle_A": [{"Se": -0.05}, {"Cs": 0.02, "Cu": -0.38, "Se": 0.12}]}, "structure": {"cell": {"a": 4.308, "b": 15.065, "c": 14.751}, "sites": [["Cs", "4c", 0, 0.104, 0.25], ["La", "8f", 0, 0.3652, 0.0601], ["Cu", "4c", 0, 0.834, 0.25], ["Se", "4a", 0, 0, 0], ["Se", "4c", 0, 0.4201, 0.25], ["Se", "8f", 0, 0.2599, 0.6133]], "relaxed_in": "r²SCAN+rVV10", "starting_structure": "a measured one from the Crystallography Open Database", "slab": {"atoms": 32, "thickness_A": 29.5, "surface_cell": {"a": 4.31, "b": 7.83, "gamma": 74.0}}}, "ground_state": {"method": "r²SCAN+rVV10", "program": "dft", "energy_above_hull_meV_per_atom": 0, "magnetic_order": "none"}, "notes_on_the_results": {"notes": ["Another cut of this face gives 0.57 J/m²."]}, "run_times": {"this_property": ["The learned potential PET-OMat, first guess at the structure, which DFT may not use (16 atoms): 7 s on 4 vCPUs (Intel Xeon).", "The learned potential PET-OMat, screening and relaxations of candidate slabs, 3 runs (at most 128 atoms): from 38 s (1 face) to 7.2 min (14 faces) on 16 vCPUs (Intel Xeon), summing to 8.5 min.", "r²SCAN+rVV10 single point, 11 runs: from 14 s (16 atoms, 64 k-points) to 2.1 min (96 atoms, 6 k-points, cell with vacuum) on 16 vCPUs, summing to 9.7 min.", "r²SCAN+rVV10 single point (16 atoms, 16 k-points, cell with vacuum): 24 s on 4 vCPUs (Intel Xeon).", "r²SCAN+rVV10 single point, 5 runs: from 28 s (16 atoms, 15 k-points, cell with vacuum) to 6.7 min (32 atoms, 14 k-points, cell with vacuum) on 4 vCPUs, summing to 8.9 min.", "r²SCAN+rVV10 single point (64 atoms, 6 k-points, cell with vacuum): 4 s on one H100 GPU.", "r²SCAN+rVV10 relaxation in a fixed cell, 2 runs (cell with vacuum, 6 steps): 1.9 min (16 atoms, 16 k-points) and 2.4 min (32 atoms, 8 k-points) on 4 vCPUs (Intel Xeon).", "r²SCAN+rVV10 relaxation in a fixed cell (64 atoms, 4 k-points, cell with vacuum, 5 steps): 6 s on one H100 GPU.", "r²SCAN+rVV10 relaxation in a fixed cell, 5 runs (cell with vacuum): from 39 s (32 atoms, 16 k-points, 6 steps) to 7.0 min (64 atoms, 12 k-points, 5 steps) on 16 vCPUs, summing to 14 min.", "r²SCAN+rVV10 single point with band energies, 4 runs (cell with vacuum): from 2.8 min (32 atoms, 28 k-points, bands at 32 k-points) to 11 min (96 atoms, 6 k-points, bands at 12 k-points) on 16 vCPUs, summing to 25 min.", "r²SCAN+rVV10 single point with band energies, 2 runs (16 atoms, bands at 1 k-point): 13 s (20 k-points) and 17 s (40 k-points) on 4 vCPUs (AMD EPYC).", "HSE06 single point with band energies (16 atoms, 40 k-points, bands at 1 k-point): 33 s on 32 vCPUs (AMD EPYC).", "HSE06 single point, 4 runs (cell with vacuum): from 57 s (16 atoms, 16 k-points) to 9.7 min (80 atoms, 4 k-points) on 16 vCPUs, summing to 18 min.", "Together these used 21 vCPU-hours and 10 s of an H100.", "These runs were for 4 cuts of its faces together."]}}